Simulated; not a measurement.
{"formula": "SrZnBi2", "space_group": "I4/mmm", "property": "Raman spectrum", "method": {"name": "harmonic modes at Γ, from force constants by displacements in r²SCAN+rVV10", "program": "The DFT code, with our own scripts for the modes and their symmetries", "known_error": "In our tests on 8 metals, half of 23 measured Raman lines were met within 2.1%, but three were 13 to 15% off; none of those crystals had an imaginary mode at Γ."}, "notes": ["Only a few kinds of bond are examined in naming a mode's motion, so it may also stretch others.", "The lines' areas aren't calculated.", "The k-points can move a metal's low modes far: in our tests a denser mesh raised one by half in one metal, and made a large imaginary one real in another.", "The vibrations are calculated without spin–orbit coupling, which can shift them with such heavy atoms."], "caution": "Some of these results are doubtful; see the notes after them.", "structure": {"cell": {"a": 4.539, "c": 22.73}, "sites": [["Sr", "4e", 0, 0, 0.1188], ["Zn", "4d", 0, 0.5, 0.25], ["Bi", "4c", 0, 0.5, 0], ["Bi", "4e", 0, 0, 0.3258]], "relaxed_in": "r²SCAN+rVV10", "starting_structure": "a calculated one from the Materials Project"}, "values": {"lines_allowed_by_symmetry": 6, "strongest_line_cm-1": null, "strongest_line_percent_of_area": null, "strongest_line_efficiency_1e-9_per_cm_per_sr": null, "total_efficiency_1e-9_per_cm_per_sr": null, "lines": [{"frequency_cm-1": 37, "symmetry": "Eg", "kinetic_energy_and_motion": "Bi 63%, Sr 22%"}, {"frequency_cm-1": 88, "symmetry": "A1g", "kinetic_energy_and_motion": "Bi 99%"}, {"frequency_cm-1": 93, "symmetry": "Eg", "kinetic_energy_and_motion": "Sr 60%, Zn 37%"}, {"frequency_cm-1": 112, "symmetry": "A1g", "kinetic_energy_and_motion": "Sr 99%"}, {"frequency_cm-1": 119, "symmetry": "B1g", "kinetic_energy_and_motion": "Zn 100%; stretches Zn–Bi"}, {"frequency_cm-1": 127, "symmetry": "Eg", "kinetic_energy_and_motion": "Zn 48%, Bi 35%, Sr 17%; stretches Zn–Bi"}], "optical_modes_by_where_symmetry_allows_them": {"Raman": "2A1g + B1g + 3Eg", "infrared": "3A2u + 4Eu", "neither Raman nor infrared": "B2u"}}, "ground_state": {"method": "r²SCAN+rVV10", "program": "dft", "energy_above_hull_meV_per_atom": 18, "magnetic_order": "none"}, "notes_on_the_results": {"notes": ["In r²SCAN+rVV10 the crystal has no gap, so any laser would be in resonance.", "An imaginary frequency means that in r²SCAN+rVV10 the crystal would distort along that vibration. Moving the atoms along the vibration at 28i cm⁻¹ would lower the space group to Imm2 or Fmm2, or further, depending on how its components are combined.", "An imaginary mode, Eu at 28i cm⁻¹, isn't Raman-active, and so isn't among the lines.", "Its harmonic spectrum, by frozen waves, has a mode of 25i cm⁻¹ at Γ, so the crystal may distort at 0 K, and all of this is for the undistorted structure.", "The remaining notes are on the crystal's structure and ground state.", "Spin–orbit coupling takes the ground state's density of states at the Fermi level from 0.16 to 0.19 per eV per atom."]}, "run_times": {"this_property": ["r²SCAN+rVV10 finite-difference Γ-point phonons with their ground state (8 atoms, 512 k-points): 4.3 min on 16 vCPUs (AMD EPYC)."]}}